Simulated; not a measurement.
{"formula": "Ni15PtAl4", "space_group": "P4/mmm", "property": "relaxed structure and formation energy", "method": {"name": "r²SCAN", "program": "dft", "known_error": "On magnetic metals in our tests, it missed measured formation enthalpies by 0.08 eV per atom and volumes by 2% on average. Its competing phases and elements may have used any of our builds. Put on one zero, their energies agreed within 0.13 meV per atom in nine of ten, but about one magnetic run in fifty ended in another state."}, "notes": ["A learned potential took the relaxation's first steps, and DFT finished it. No distortion of lower symmetry was looked for, except any that an order of spins or orbitals brings, so the crystal may be unstable against one.", "The values with spin–orbit coupling rest on a further run, with no atom moved and the spins started along c. All the others leave it out.", "The hull is built from a list of measured and predicted phases of these elements, in the same method. Most of those were relaxed by a learned potential and then loosely by DFT, which in a few left the potential's cell as it was.", "In our tests the cohesive energies of 22 transition metals missed by 0.4 eV per atom on average, and a compound carries its elements' errors in proportion.", "The states at the Fermi level are averaged over about 0.1 eV.", "A label such as Ni1 counts that element's sites, in the structure's order.", "The formation energy is relative to ferromagnetic fcc Ni, fcc Pt and fcc Al.", "Our list of phases has no other structure of this formula, so none was compared.", "r²SCAN can give a metal moments that are too large, or that the real one lacks, and can choose the wrong order."], "values": {"formation_energy_eV_per_atom": -0.342, "energy_above_hull_meV_per_atom": 31, "cohesive_energy_eV_per_atom": 4.83, "band_gap_eV": 0.0, "states_at_fermi_level_per_eV_per_atom": 0.76, "unenhanced_sommerfeld_coefficient_mJ_per_K2_per_mol_of_atoms": 1.79, "density_g_per_cm3": 8.81, "volume_Å3_per_atom": 11.16, "magnetic_order": "ferromagnetic", "kind_of_order_is_decided_in_this_method": true, "net_moment_μB_per_formula_unit": 6.32, "formation_energy_with_spin_orbit_eV_per_atom": -0.343, "band_gap_with_spin_orbit_eV": 0.0, "states_at_fermi_level_with_spin_orbit_per_eV_per_atom": 0.78, "dimensions_of_bonding": 3, "is_polar": false, "nearest_neighbours_Å": {"Ni–Al": 2.48, "Ni–Ni": 2.49, "Ni–Pt": 2.51}, "neighbours": {"Ni1": "4 Pt at 2.51 Å and 8 Ni at 2.56 Å [cuboctahedron]", "Ni2, Ni3, Ni4 and Ni6": "4 Al at 2.48 to 2.51 Å and 8 Ni at 2.49 to 2.51 Å [cuboctahedron]", "Ni5": "8 Ni (2 at 2.50, 4 at 2.51 and 2 at 2.56 Å), 2 Al at 2.51 Å and 2 Pt at 2.56 Å [cuboctahedron]", "Pt": "12 Ni (4 at 2.51 and 8 at 2.56 Å) [cuboctahedron]", "Al1 and Al2": "12 Ni at 2.48 to 2.51 Å [cuboctahedron]"}, "shortest_distances_of_other_pairs_Å": {"Al–Al": 3.48, "Pt–Pt": 3.55, "Pt–Al": 3.62}, "lowest_mixture_of_other_formulas": [{"formula": "Ni3Al", "space_group": "Pm-3m", "share_of_atoms": 0.6, "formation_energy_eV_per_atom": -0.424, "structure_is_from": "the Materials Project"}, {"formula": "Ni2PtAl", "space_group": "P4/mmm", "share_of_atoms": 0.2, "formation_energy_eV_per_atom": -0.592, "structure_is_by_analogy": true}, {"formula": "Ni", "share_of_atoms": 0.2}], "energy_above_that_mixture_meV_per_atom": 31}, "structure": {"cell": {"a": 3.551, "c": 17.694}, "sites": [["Ni", "1a", 0, 0, 0], ["Ni", "2e", 0, 0.5, 0.5], ["Ni", "2g", 0, 0, 0.2032], ["Ni", "2g", 0, 0, 0.401], ["Ni", "4i", 0, 0.5, 0.1041], ["Ni", "4i", 0, 0.5, 0.3024], ["Pt", "1c", 0.5, 0.5, 0], ["Al", "2h", 0.5, 0.5, 0.2045], ["Al", "2h", 0.5, 0.5, 0.4016]], "relaxed_in": "r²SCAN", "before_relaxation": {"source": "a calculated one from the Alexandria database", "space_group": "P4/mmm", "cell": {"a": 3.585, "c": 17.885}, "sites": [["Ni", "1a", 0, 0, 0], ["Ni", "2e", 0, 0.5, 0.5], ["Ni", "2g", 0, 0, 0.2027], ["Ni", "2g", 0, 0, 0.4004], ["Ni", "4i", 0, 0.5, 0.1042], ["Ni", "4i", 0, 0.5, 0.302], ["Pt", "1c", 0.5, 0.5, 0], ["Al", "2h", 0.5, 0.5, 0.2047], ["Al", "2h", 0.5, 0.5, 0.4015]]}}, "notes_on_the_results": {"notes": ["The relaxed crystal is itself among the listed phases, one from Alexandria."]}, "run_times": {"relaxation_and_ground_state": ["The learned potential PET-OMat, first guess at the structure, which DFT may not use (20 atoms): 11 s on 4 vCPUs (AMD EPYC).", "r²SCAN single point, 2 runs (20 atoms): 32 s (256 k-points, light settings) and 34 s (50 k-points, spin-polarised) on 4 vCPUs (Intel Xeon).", "r²SCAN single point, 51 runs (spin-polarised): from 14 s (20 atoms, 256 k-points, light settings) to 3.0 min (40 atoms, 128 k-points, light settings) on 16 vCPUs (Intel Xeon), summing to 52 min.", "r²SCAN relaxation, 3 runs (20 atoms, spin-polarised): from 55 s (256 k-points, 5 steps) to 2.4 min (1,014 k-points, 4 steps) on 16 vCPUs (Intel Xeon), summing to 5.5 min.", "r²SCAN single point with band energies (20 atoms, 1,014 k-points, bands at 130 k-points, spin-polarised): 90 s on 16 vCPUs (Intel Xeon).", "r²SCAN single point with density of states (20 atoms, 98 k-points, 784-point k-mesh for the density of states, spin-polarised): 39 s on 16 vCPUs (Intel Xeon).", "r²SCAN+SOC single point with density of states (20 atoms, 98 k-points, 784-point k-mesh for the density of states): 2.9 min on 16 vCPUs (Intel Xeon).", "Together these used 17 vCPU-hours."]}}